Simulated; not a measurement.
{"formula": "PtI3Br", "space_group": "Cc", "property": "relaxed structure and formation energy", "method": {"name": "r²SCAN+rVV10", "program": "our DFT code", "known_error": "On crystals of molecules or chains in our tests, it missed measured formation enthalpies by 0.07 eV per atom and volumes by 3% on average. Its competing phases and elements may have used any of our builds. Put on one zero, their energies agreed within 0.13 meV per atom in nine of ten, but about one magnetic run in fifty ended in another state."}, "notes": ["The values with spin–orbit coupling rest on a further run, with no atom moved. All the others leave it out. In our tests on six compounds, our DFT code and VASP differed by 0.01 eV per atom on average in the coupling's effect on the formation energy.", "The hull is built from a list of measured and predicted phases of these elements, in the same method. Most of those were relaxed by a learned potential and then loosely by DFT, which in a few left the potential's cell as it was.", "In our tests the cohesive energies of 22 transition metals missed by 0.4 eV per atom on average, and a compound carries its elements' errors in proportion.", "A label such as I1 counts that element's sites, in the structure's order.", "The formation energy is relative to fcc Pt, solid I₂ and solid Br₂.", "Our list of phases has no other structure of this formula, so none was compared.", "With spin–orbit coupling a gap in r²SCAN+rVV10 is usually too narrow, so it needn't be nearer the real one than the gap without."], "caution": "Some of these results are doubtful; see the notes after them.", "structure": {"cell": {"a": 7.784, "b": 15.252, "c": 6.73, "beta": 124.63}, "sites": [["Pt", "4a", 0, 0.1893, 0], ["I", "4a", 0.2446, 0.0705, 0.9862], ["I", "4a", 0.2466, 0.3159, 0.0176], ["I", "4a", 0.2434, 0.1871, 0.4829], ["Br", "4a", 0.2762, 0.4256, 0.5102]], "relaxed_in": "r²SCAN+rVV10", "before_relaxation": {"source": "a calculated one from the Alexandria database", "space_group": "Cc", "cell": {"a": 8.206, "b": 17.246, "c": 6.919, "beta": 126.2}, "sites": [["Pt", "4a", 0, 0.1959, 0], ["I", "4a", 0.2039, 0.0839, 0.9567], ["I", "4a", 0.2447, 0.3048, 0.0192], ["I", "4a", 0.2572, 0.1914, 0.4812], ["Br", "4a", 0.2913, 0.4043, 0.5259]]}}, "values": {"formation_energy_eV_per_atom": -0.205, "energy_above_hull_meV_per_atom": 7, "cohesive_energy_eV_per_atom": 2.6, "band_gap_eV": 0.79, "gap_is_direct": false, "least_direct_gap_eV": 0.91, "density_g_per_cm3": 6.62, "volume_Å3_per_atom": 32.87, "magnetic_order": "none", "formation_energy_with_spin_orbit_eV_per_atom": -0.191, "band_gap_with_spin_orbit_eV": 0.59, "least_direct_gap_with_spin_orbit_eV": 0.76, "dimensions_of_bonding": 1, "is_polar": true, "nearest_neighbours_Å": {"Pt–Br": 2.5, "Pt–I": 2.67}, "neighbours": {"Pt": "1 Br at 2.50 Å and 5 I (2 at 2.67, 2 at 2.68 and 1 at 2.70 Å) [PtBrI₅ octahedron, angles 87 to 95°]", "I1": "1 Pt at 2.67 Å", "I2": "2 Pt at 2.68 Å (93° apart)", "I3": "2 Pt at 2.67 and 2.70 Å (92° apart)", "Br": "1 Pt at 2.50 Å"}, "shortest_distances_of_other_pairs_Å": {"Pt–Pt": 3.88}, "lowest_mixture_of_other_formulas": [{"formula": "PtI4", "space_group": "Pbca", "share_of_atoms": 0.5, "formation_energy_eV_per_atom": -0.167, "structure_is_from": "the Materials Project"}, {"formula": "PtI2Br2", "space_group": "Cmmm", "share_of_atoms": 0.5, "formation_energy_eV_per_atom": -0.259, "structure_is_from": "Alexandria"}], "energy_above_that_mixture_meV_per_atom": 7}, "notes_on_the_results": {"notes": ["DFT reaches this structure both by itself and after a learned potential has taken the relaxation's first steps. No distortion of lower symmetry was looked for, except any that an order of spins or orbitals brings, so the crystal may be unstable against one.", "Through its 5 I and 1 Br, Pt shares edges with 2 Pt.", "The strongest bonds, judged by their lengths, form chains, and the shortest contact between those is I–I at 3.82 Å.", "No moments survive from a start with parallel spins.", "The band gap is indirect, from the zone-boundary point k = (0, 1, 0) to a point near k = (0.39, 1, −0.42). The least direct gap lies at a point near k = (0.27, 1, −0.36). Here k is in the reciprocal axes of the conventional cell.", "In our tests on compounds of Rh, Ir, Pd, Pt or Au with oxygen or a halogen, so narrow a gap in r²SCAN+rVV10 was typically 45 to 65% narrower than HSE06's, which may itself be too wide."]}, "run_times": {"relaxation_and_ground_state": ["The learned potential PET-MAD, first guess at the structure, which DFT may not use (10 atoms): 18 s on 4 vCPUs (AMD EPYC).", "Our DFT code, r²SCAN+rVV10 single point, 3 runs (10 atoms): from 28 s (40 k-points) to 49 s (36 k-points, spin-polarised) on 4 vCPUs (Intel Xeon), summing to 1.9 min.", "Our DFT code, r²SCAN+rVV10 single point, 2 runs (10 atoms, 128 k-points): 6 to 13 s each on 16 vCPUs.", "Our DFT code, r²SCAN+rVV10 relaxation, 3 runs (10 atoms): from 8 s (36 k-points, 5 steps) to 33 s (63 k-points, 9 steps) on 16 vCPUs, summing to 57 s.", "Our DFT code, r²SCAN+rVV10 relaxation (10 atoms, 16 k-points, 7 steps): 36 s on 4 vCPUs (Intel Xeon).", "Our DFT code, r²SCAN+rVV10 single point with band energies, 2 runs (10 atoms, 75 k-points): 7 s (bands at 25 k-points) and 12 s (bands at 125 k-points) on 16 vCPUs (AMD EPYC).", "Our DFT code, r²SCAN+rVV10+SOC single point with band energies, 2 runs (10 atoms, 40 k-points): 16 s (with a search for the band edges over many further k-points) and 39 s (bands at 12 k-points) on 16 vCPUs.", "Together these used 51 vCPU-minutes."]}}